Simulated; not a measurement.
{"property": "hyperfine couplings of a paramagnetic defect, as ESR and ENDOR would see them", "host": "bixbyite Y₂O₃", "formula": "Y2O3", "defect": "Ge on a site of Y next to Si on a site of Y", "symbol": "Ge_Y–Si_Y", "charge": -1, "spin_S": "1/2", "lies_on": "site 1 of Y's 2 kinds (6 O at a mean 2.28 Å in the crystal) and site 2 of Y's 2 kinds (6 O at a mean 2.28 Å in the crystal)", "method": "Every coupling is calculated by DFT, and not measured, in the plane-wave PAW program VASP 6.6.1 (a patched build), with the tensors as in Szász, Hornos, Marsman and Gali (Phys. Rev. B 88, 075202). Each is under its method's name: the screened hybrid HSE06; DD-PBE0, an unscreened hybrid with a share of 1/ε∞ = 0.267 of exact exchange (with ε∞ from r²SCAN in our DFT code); the meta-GGA r²SCAN; or the GGA PBEsol. With less exact exchange a trapped carrier tends to spread further. The cell has 160 sites, on r²SCAN's lattice from our DFT code, with the Γ point alone, a cutoff of 400 eV and the PAW files Ge_d_GW, O, Si_GW and Y_sv. The starting structure and the spin came from an earlier search over sites, shapes and spins, in r²SCAN and HSE06 in our DFT code. HSE06 relaxed it at that spin, aiming at forces under 0.05 eV/Å. Each method was then made self-consistent at that one structure and spin, from HSE06's orbitals. The contact term includes VASP's perturbative term for the core's polarisation at O, which VASP finds with a GGA's potential in every method. It leaves out the frozen core's polarisation at Ge, Si and Y. The calculation is scalar-relativistic, with no spin–orbit coupling, and so has no g shift and no orbital term. It has no vibrations either. Nuclear spins, moments and abundances are from EasySpin's table, after Stone (IAEA INDC(NDS)-0658 and 0650).", "lab_check": "Couplings of a host's own d metal, or of a guest like it, with spin in its d shell are hardly checked, and may be as poor as those of other transition metals. For transition-metal guests' own nuclei, the method missed its check against 28 measured couplings: HSE06's median error in a coupling's size was 39%, with 8 within 30%. DD-PBE0's was 39%, r²SCAN's 51% and PBEsol's 48%. Even the 16 d³ and d⁵ ions of V to Fe, which have little orbital moment, were all too small in size in HSE06, by 30 to 57%. The 5 d⁷ and d⁸ ions of Co, Ni and Cu, whose orbital term is left out, were all too large, by 15 to 216%. For nuclei other than transition-metal guests' own, the method passed its check against 73 measured couplings of 45 centres: HSE06's median error in a coupling's size was 7%, with 65 within 30%. DD-PBE0's was 7%, r²SCAN's 10% and PBEsol's 19%. HSE06's median error in 16 measured quadrupole couplings' sizes was 8%, and 58 of 71 centres had the point group of their source's model. Signs weren't checked, and many of the measured values were read from abstracts or from others' tables. Another 8 measured centres have no finished calculation.", "known_error": "In tests in HSE06 on a few centres, the largest coupling of the atom with the most spin changed by up to 7% in a cell twice as large (5 centres, in SiC, AlN, Si₃N₄ and HfO₂), by up to 3% with a higher cutoff and finer grids (9 centres), and by under 1% when relaxed further (10). In the first two of those tests, weaker couplings changed by up to 11% and 6%. All of those were at the Γ point. For five more centres in smaller cells of InGaZnO₄, In₂O₃ and ZnO, three of them at a mean-value point, the higher cutoff and finer grids changed none by over 4%. In narrower gaps the spin reaches further, and the errors are larger: for Se⁺ in Si, in PBEsol, 512 sites on a mesh changed the nearest Si's coupling by about 20%, and a weaker one by over a factor of two. Each PAW file was tested on a few small radicals or free ions, against all-electron X2C in PySCF in the same functional, with the coupling's operator by our own code. Each isotope below has VASP's error in a for the worst test with s-like spin, and for the worst with pure p or d spin, whose a comes from polarisation alone, where there was such a test. Those errors are percentages of the all-electron HSE06 value, and a positive one lies on the side away from zero. With p or d spin, much of r²SCAN's and PBEsol's difference from HSE06 in a is this error in the core's treatment, so b and the atoms' spins compare the functionals more fairly. The field gradients weren't tested in that way. Quadrupole couplings of B, Zn, Ga, Ge and In may be somewhat off. Searching 61 defects again, with three times the random moves, found a lower state at 7 of their 183 stable charges (4%).", "definitions": "Couplings are for H = S·A·I, with the state's whole spin S, and include the sign of the isotope's magnetic moment. The isotropic part a is the contact term. The axial part b is half of the dipolar principal value of largest size, so an axial tensor has a + 2b along its axis and a − b across it. At g = 2, 28.0 MHz splits a line by 1 mT. Vzz is the electric field gradient's principal value of largest size, and η is |Vxx − Vyy|/|Vzz|. In the methods other than HSE06, b and Vzz are from the principal values whose axes lie nearest to HSE06's. An atom's spin is the net spin, in electrons, of all the space that is nearer to it than to any other atom, so a vacancy's is shared among its neighbours. The parts by angular momentum are those within its PAW sphere, which misses much of a diffuse orbital and can take in some of a neighbour's. Places are in Å from the defect's middle. They and the axes are in the Cartesian frame of the primitive cell below. A small v is a vacancy.", "notes": ["In the search this charge was never the lowest, at any Fermi level in the gap, so it would be seen only out of equilibrium, as after light or irradiation.", "Spin lies in the d shell of Y. Except in high-spin d⁵ and octahedral d³, the missing orbital term can change its couplings by up to a factor of three, or even their sign."], "structure_in_HSE06": {"in_words": "One Si lies 0.49 Å from a 6-fold site of Y, with 4 O at 1.65 to 1.70 Å. One Ge lies 0.42 Å from a 6-fold site of Y, with 3 O at 1.88 to 2.04 Å. Those two atoms are 3.90 Å apart.", "atoms_as_element_x_y_z_spin": ["Si 1.31 0.19 -1.43 0.00", "Ge -1.31 -0.19 1.43 0.00", "O 0.66 1.38 -0.49 0.00", "O 0.37 -0.84 -2.33 0.05", "O 2.36 0.99 -2.49 0.00", "O 2.29 -0.76 -0.43 0.00", "O -0.72 -1.55 0.27 0.00", "O -2.83 -1.19 2.25 0.00", "O -0.08 -1.01 2.83 0.00", "O -2.82 1.90 2.81 0.00", "O -2.98 1.34 -0.45 0.00", "O -0.64 1.86 -3.01 0.00", "Y 1.13 -2.21 1.26 0.00", "Y -1.42 0.14 -4.10 0.24", "Y 1.15 -2.80 -4.14 0.22"]}, "spin_on_all_atoms_by_element": {"HSE06": {"Ge": 0.0, "O": 0.38, "Si": 0.01, "Y": 0.62}, "DD-PBE0": {"Ge": 0.0, "O": 0.38, "Si": 0.01, "Y": 0.62}, "r²SCAN": {"Ge": 0.0, "O": 0.38, "Si": 0.01, "Y": 0.62}, "PBEsol": {"Ge": 0.0, "O": 0.39, "Si": 0.01, "Y": 0.61}}, "isotopes": {"²⁹Si": {"I": "1/2", "γ/2π_MHz/T": -8.465, "natural_abundance_percent": 4.6832, "tests_on_radicals": {"with s-like spin": {"all_electron_a_in_HSE06_MHz": -416, "VASP's_error_percent": {"HSE06": 1, "r²SCAN": -5, "PBEsol": 2}}, "with pure p spin": {"all_electron_a_in_HSE06_MHz": -145, "VASP's_error_percent": {"HSE06": 3, "r²SCAN": -15, "PBEsol": 8}}, "VASP's_error_in_b_in_HSE06_percent": -1}}, "⁷³Ge": {"I": "9/2", "γ/2π_MHz/T": -1.49, "Q_barn": -0.19, "natural_abundance_percent": 7.73, "tests_on_radicals": {"with s-like spin": {"all_electron_a_in_HSE06_MHz": -209, "VASP's_error_percent": {"HSE06": -3, "r²SCAN": -4, "PBEsol": 0}}, "with pure p spin": {"all_electron_a_in_HSE06_MHz": -60.2, "VASP's_error_percent": {"HSE06": -12, "r²SCAN": -18, "PBEsol": 1}}, "VASP's_error_in_b_in_HSE06_percent": -1}}, "⁸⁹Y": {"I": "1/2", "γ/2π_MHz/T": -2.095, "natural_abundance_percent": 100.0, "tests_on_radicals": {"with pure d spin": "none", "with s-like spin": {"all_electron_a_in_HSE06_MHz": -782, "VASP's_error_percent": {"HSE06": 3, "r²SCAN": 4, "PBEsol": 3}}, "VASP's_error_in_b_in_HSE06_percent": 8}}, "¹⁷O": {"I": "5/2", "γ/2π_MHz/T": -5.774, "Q_barn": -0.0256, "natural_abundance_percent": 0.038, "tests_on_radicals": {"with s-like spin": {"all_electron_a_in_HSE06_MHz": -275, "VASP's_error_percent": {"HSE06": 3, "r²SCAN": 15, "PBEsol": 6}}, "with pure p spin": {"all_electron_a_in_HSE06_MHz": -58.8, "VASP's_error_percent": {"HSE06": 5, "r²SCAN": 69, "PBEsol": 19}}, "VASP's_error_in_b_in_HSE06_percent": 2}}}, "about_the_shells": "No symmetry was imposed on the runs. The approximate point group has those of the crystal's operations that keep the nearby atoms within 0.07 Å (0.2 Å in a flexible network, if its bonds match), and the main spins and their couplings within 15%, in HSE06 or on a mesh if one was run. Spins and tensors are averaged over it, since the supercell and its k-point often have less symmetry than the defect. Where they split like nuclei by more than that, the group found is too low. A shell is the nuclei of one element that lie about as far from the defect's middle and whose principal values match within about 5% of the largest, by symmetry or by chance. Its values are their mean, and its place, neighbours and axis are those of one of them. Only the defect's own atoms, those with the most spin and the most strongly coupled are given, and none that lies nearly as close to the defect's image in the next cell. The values are for one frozen structure, whose spin can be gathered on fewer atoms than ESR finds. A real centre that hops or tunnels between like distortions shows their average, and one on another of the host's sites may differ.", "approximate_point_group": "C1", "shells": [{"nucleus": "²⁹Si", "count": 1, "role": "the defect's own", "place_Å": "1.31 0.19 -1.43", "from_the_nearest_atom_with_the_most_spin_Å": 3.82, "neighbours": "4 O at 1.65 to 1.70 Å", "spin_on_each_atom": {"HSE06": 0.005, "DD-PBE0": 0.005, "r²SCAN": 0.005, "PBEsol": 0.006}, "spin_in_its_sphere_in_HSE06": {"s": 0.002, "p": 0.002}, "isotropic_a_MHz": {"HSE06": -17.9, "DD-PBE0": -17.7, "r²SCAN": -18.6, "PBEsol": -21.7}, "axial_b_MHz": {"HSE06": -0.74, "DD-PBE0": -0.75, "r²SCAN": -0.77, "PBEsol": -0.7}, "principal_values_in_HSE06_MHz": [-19.4, -17.3, -17.1], "axis_of_b_in_HSE06": "0.69 0.69 0.22"}, {"nucleus": "⁷³Ge", "count": 1, "role": "the defect's own", "place_Å": "-1.31 -0.19 1.43", "from_the_nearest_atom_with_the_most_spin_Å": 5.54, "neighbours": "3 O at 1.88 to 2.04 Å", "spin_on_each_atom": {"HSE06": 0.0, "DD-PBE0": 0.0, "r²SCAN": 0.0, "PBEsol": 0.001}, "isotropic_a_MHz": {"HSE06": -0.32, "DD-PBE0": -0.29, "r²SCAN": -0.44, "PBEsol": -1.27}, "axial_b_MHz": {"HSE06": -0.02, "DD-PBE0": -0.02, "r²SCAN": -0.02, "PBEsol": -0.05}, "principal_values_in_HSE06_MHz": [-0.36, -0.31, -0.29], "quadrupole_coupling_eQVzz/h_MHz": {"HSE06": 74.1, "DD-PBE0": 74.8, "r²SCAN": 71.1, "PBEsol": 63.8}, "η_in_HSE06": 0.42}, {"nucleus": "⁸⁹Y", "count": 1, "role": "the one with the most spin in HSE06", "place_Å": "-1.42 0.14 -4.10", "neighbours": "6 O at 2.19 to 2.70 Å", "spin_on_each_atom": {"HSE06": 0.237, "DD-PBE0": 0.237, "r²SCAN": 0.237, "PBEsol": 0.218}, "spin_in_its_sphere_in_HSE06": {"s": 0.018, "p": 0.037, "d": 0.099, "f": 0.002}, "isotropic_a_MHz": {"HSE06": -82.4, "DD-PBE0": -82.6, "r²SCAN": -84.3, "PBEsol": -83.0}, "axial_b_MHz": {"HSE06": -4.53, "DD-PBE0": -4.63, "r²SCAN": -4.83, "PBEsol": -4.06}, "principal_values_in_HSE06_MHz": [-91.4, -78.3, -77.3], "axis_of_b_in_HSE06": "-0.59 0.78 0.19"}, {"nucleus": "⁸⁹Y", "count": 1, "place_Å": "1.15 -2.80 -4.14", "from_the_nearest_atom_with_the_most_spin_Å": 3.91, "neighbours": "6 O at 2.21 to 2.78 Å", "spin_on_each_atom": {"HSE06": 0.22, "DD-PBE0": 0.221, "r²SCAN": 0.218, "PBEsol": 0.2}, "spin_in_its_sphere_in_HSE06": {"s": 0.015, "p": 0.041, "d": 0.089, "f": 0.003}, "isotropic_a_MHz": {"HSE06": -69.7, "DD-PBE0": -70.1, "r²SCAN": -69.0, "PBEsol": -68.7}, "axial_b_MHz": {"HSE06": -5.28, "DD-PBE0": -5.37, "r²SCAN": -5.63, "PBEsol": -4.74}, "principal_values_in_HSE06_MHz": [-80.3, -65.3, -63.6], "axis_of_b_in_HSE06": "0.73 -0.62 0.29"}, {"nucleus": "¹⁷O", "count": 1, "place_Å": "0.37 -0.84 -2.33", "from_the_nearest_atom_with_the_most_spin_Å": 2.7, "neighbours": "1 Si at 1.66 Å and 3 Y at 2.49 to 2.78 Å", "spin_on_each_atom": {"HSE06": 0.053, "DD-PBE0": 0.053, "r²SCAN": 0.051, "PBEsol": 0.048}, "spin_in_its_sphere_in_HSE06": {"s": 0.004, "p": 0.009}, "isotropic_a_MHz": {"HSE06": -35.9, "DD-PBE0": -36.4, "r²SCAN": -37.0, "PBEsol": -34.6}, "core's_part_of_a_in_HSE06_MHz": 0.89, "axial_b_MHz": {"HSE06": -2.1, "DD-PBE0": -2.16, "r²SCAN": -2.32, "PBEsol": -1.65}, "principal_values_in_HSE06_MHz": [-40.1, -34.0, -33.5], "axis_of_b_in_HSE06": "0.16 0.06 0.98", "quadrupole_coupling_eQVzz/h_MHz": {"HSE06": -4.02, "DD-PBE0": -4.03, "r²SCAN": -3.82, "PBEsol": -3.72}, "η_in_HSE06": 0.26}, {"nucleus": "¹⁷O", "count": 1, "place_Å": "-0.44 -3.76 -5.47", "from_the_nearest_atom_with_the_most_spin_Å": 4.25, "neighbours": "4 Y at 2.23 to 2.29 Å", "spin_on_each_atom": {"HSE06": 0.068, "DD-PBE0": 0.069, "r²SCAN": 0.067, "PBEsol": 0.062}, "spin_in_its_sphere_in_HSE06": {"s": 0.002, "p": 0.014}, "isotropic_a_MHz": {"HSE06": -17.7, "DD-PBE0": -18.1, "r²SCAN": -19.4, "PBEsol": -15.8}, "core's_part_of_a_in_HSE06_MHz": 2.15, "axial_b_MHz": {"HSE06": -3.58, "DD-PBE0": -3.67, "r²SCAN": -3.92, "PBEsol": -3.09}, "principal_values_in_HSE06_MHz": [-24.9, -14.5, -13.7], "axis_of_b_in_HSE06": "-0.11 0.99 0.09", "quadrupole_coupling_eQVzz/h_MHz": {"HSE06": -1.03, "DD-PBE0": -1.04, "r²SCAN": -1.09, "PBEsol": -1.01}, "η_in_HSE06": 0.33}, {"nucleus": "¹⁷O", "count": 1, "place_Å": "-2.62 -1.37 -5.49", "from_the_nearest_atom_with_the_most_spin_Å": 2.38, "neighbours": "4 Y at 2.22 to 2.38 Å", "spin_on_each_atom": {"HSE06": 0.059, "DD-PBE0": 0.06, "r²SCAN": 0.058, "PBEsol": 0.053}, "spin_in_its_sphere_in_HSE06": {"s": 0.002, "p": 0.012}, "isotropic_a_MHz": {"HSE06": -16.8, "DD-PBE0": -17.2, "r²SCAN": -18.4, "PBEsol": -15.4}, "core's_part_of_a_in_HSE06_MHz": 1.92, "axial_b_MHz": {"HSE06": -3.04, "DD-PBE0": -3.11, "r²SCAN": -3.36, "PBEsol": -2.5}, "principal_values_in_HSE06_MHz": [-22.9, -14.0, -13.6], "axis_of_b_in_HSE06": "0.94 -0.27 0.21", "quadrupole_coupling_eQVzz/h_MHz": {"HSE06": -0.95, "DD-PBE0": -0.97, "r²SCAN": -1.03, "PBEsol": -0.9}, "η_in_HSE06": 0.45}, {"nucleus": "¹⁷O", "count": 1, "place_Å": "2.41 -1.27 -5.11", "from_the_nearest_atom_with_the_most_spin_Å": 4.2, "neighbours": "4 Y at 2.21 to 2.29 Å", "spin_on_each_atom": {"HSE06": 0.057, "DD-PBE0": 0.058, "r²SCAN": 0.057, "PBEsol": 0.052}, "spin_in_its_sphere_in_HSE06": {"s": 0.002, "p": 0.009}, "isotropic_a_MHz": {"HSE06": -13.6, "DD-PBE0": -13.9, "r²SCAN": -15.3, "PBEsol": -12.2}, "core's_part_of_a_in_HSE06_MHz": 1.46, "axial_b_MHz": {"HSE06": -2.5, "DD-PBE0": -2.58, "r²SCAN": -2.86, "PBEsol": -2.01}, "principal_values_in_HSE06_MHz": [-18.6, -11.3, -10.9], "axis_of_b_in_HSE06": "0.99 -0.08 0.10", "quadrupole_coupling_eQVzz/h_MHz": {"HSE06": -0.78, "DD-PBE0": -0.79, "r²SCAN": -0.84, "PBEsol": -0.77}, "η_in_HSE06": 0.96}], "agreement_between_methods": {"about": "Each is against HSE06. The overlap is 1 − Σ|s − s′|/Σ(|s| + |s′|) over all atoms, and is 1 where their spins are the same. The counts and the mean are over the shells above that have a principal value of 5 MHz or more in HSE06, and the mean is of the changes' sizes, in the principal value whose axis lies nearest to that of HSE06's largest. DD-PBE0 has nearly HSE06's share of exact exchange in this host, so their agreement is little test.", "DD-PBE0": {"overlap_of_the_atoms'_spins": 1.0, "shells_with_the_same_sign_of_a": "7 of 7", "same_strongest_shell": true, "mean_change_in_the_largest_principal_value_percent": 2}, "r²SCAN": {"overlap_of_the_atoms'_spins": 0.99, "shells_with_the_same_sign_of_a": "7 of 7", "same_strongest_shell": true, "mean_change_in_the_largest_principal_value_percent": 6}, "PBEsol": {"overlap_of_the_atoms'_spins": 0.93, "shells_with_the_same_sign_of_a": "7 of 7", "same_strongest_shell": true, "mean_change_in_the_largest_principal_value_percent": 9}}, "host_crystal": {"space_group": "Ia-3", "primitive_cell_Å": ["5.3045 5.3045 5.3045", "5.3045 -5.3045 -5.3045", "-5.3045 5.3045 -5.3045"], "supercell_matrix": [[-1, 1, 0], [0, -1, 1], [1, 2, 1]], "nearest_image_Å": 15}, "run_times": ["a rough start in PBEsol or PBEsol+U, an HSE06 relaxation, and the couplings in HSE06 and then in the three other methods, in VASP (160 atoms): 6,819 s on 32 vCPUs (AMD EPYC)."]}